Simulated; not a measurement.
{"title": "Infrared bands of the groups that end hydroxylated monoclinic ZrO₂(001), with 7.5 bridging OH per nm²", "sort": "a face's ending", "surface": "hydroxylated monoclinic ZrO₂(001), with 7.5 bridging OH per nm²", "series": [{"series": "faces that are ended with OH", "what_changes": "the surface", "here": "hydroxylated monoclinic ZrO₂(001), with 7.5 bridging OH per nm²"}], "method": {"structures": "The slab was cut from the bulk crystal, with 4 trilayers, of which the lowest is held. Water was split on it, at places that were sought with the learned potential PET-MAD and ranked in r²SCAN+rVV10. Its back has the same ending, which is held too. r²SCAN+rVV10 in our DFT code relaxed the slab. The periodic cell is 10.26 by 10.46 Å at 90°, with about 10 Å of vacuum along z. For this record each method relaxed all but the 36 held atoms again, in that same cell, by our quasi-Newton optimiser on VASP's forces, to 0.015 eV/Å unless a doubt says otherwise.", "dft": "Plane-wave PAW DFT in VASP 6.6.1, with a cutoff of 520 eV, the Γ point alone, Gaussian smearing of 0.01 eV, a dipole correction, and no spin unless a note says so. A value is r²SCAN+rVV10's unless it names another method.", "vibrations": "Each method's force constants are from central differences of its forces, at ±0.03 Å, or ±0.015 Å for an H on C, N, O, F or another H. Only the atoms whose positions are listed move: the top's ending groups, and usually the atoms that hold them. The others are held in place, and atoms that a translation of the slab relates share their constants.", "bands": "A band gathers nearby modes with one assignment, and gives their summed intensity and their mean wavenumber, weighted by the intensities of r²SCAN+rVV10's modes. Another method's modes, and those with every moving H replaced by D, are matched by overlap, and left out where that is poor. Modes under 300 cm⁻¹ aren't given, nor the slab's own, nor most that are dark because like groups move out of phase. A band's coupling is the kinetic energy that the held neighbours would have as free masses, as a share of its own. It's stated from 4%, where the band is less sure, and the band is left out from 8%, or from 30% for a ligand's own motion. Some that are given still lie among the slab's own phonons, and would mix with them.", "assignments": "Our code makes the assignments, by each bond's share of the potential energy and the bends' kinetic energies. Shares are rough for bends, and for bonds in a ring or a bridge, so a name with a share under half is unsure too. “On” lists a group's bonded neighbours, and a dash says nothing of a bond's order. Symmetric and antisymmetric compare a bridge's bonds to like atoms, and otherwise the like bonds of the atom that is named first. A group is called hydrogen-bonded if its H points towards a C, N, O or F within 2.2 Å, and weakly so within 2.6 Å. Those limits are 2.3 and 2.9 Å for a heavier chalcogen or halogen, and 1.8 and 2.05 Å for a hydride. A force constant is the Cartesian one between the bond's two atoms, along the bond, and not a valence one.", "intensities": "An intensity is the usual double-harmonic one, per mole of cells, for only the named directions of the field. The normal one is from the slope of the whole cell's dipole, so it includes the slab's screening, and is that for a field in the vacuum. The in-plane one sums both directions, from PBEsol's Born charges by perturbation theory, with no dipole correction. These are rough on so few k-points, and what their sum misses zero by is taken off the slab's own heavy atoms.", "anharmonicity": "“With anharmonicity” is an estimate for stretches of H, which takes each bond as a Morse oscillator whose exponent is from DFT's forces at ±0.06 Å, with one exponent for all of a carbon's H. It's rough for hydrogen-bonded groups."}, "known_errors": ["Against 27 measured bands of groups on oxides and nitrides, mostly as powders or films, r²SCAN+rVV10's wavenumbers (with anharmonicity for stretches of H, and otherwise harmonic) are a median 1.5% off, or 27 cm⁻¹, with 11 too high. 25 are within 6%, and the worst is 9% off. Of 24 differences of 20 cm⁻¹ or more between like bands, 19 have the right sign, and their median error is 60%. 2 more measured bands couldn't be matched with a calculated one. 1 hadn't finished, and couldn't turn the verdict. That missed our marks, which were a median of 2.5%, nine in ten within 6%, four signs in five, and differences to 50%.", "Intensities weren't checked on surfaces. In 21 measured bands of 8 small gases, r²SCAN+rVV10's are a median 18% off, and lie between 0.7 and 1.6 times the measured ones, which are themselves unsure by 10 to 20%.", "On 10 structures, letting one more shell of atoms move moved the bands above 1200 cm⁻¹ by a median of under 0.1% (at most 0.9%), and moved or split the lower ones by a median 0.7% (at most 7.4%). The former's intensities of over 10 km/mol changed by a median of under 1% (at most 87%).", "On 10 structures, a cutoff of 800 eV with finer grids (or on a metal a finer k-mesh and semicore shells) moved the bands above 1200 cm⁻¹ by a median 0.4% (at most 0.9%), and moved or split the lower ones by a median 0.2% (at most 2.1%). The former's intensities of over 10 km/mol changed by a median 3% (at most 25%).", "Wavenumbers are unscaled, and are for this one structure at rest, with its periodic images moving in phase. Overtones, Fermi resonances, line widths, temperature, other conformers and sites, and coupling to groups that are held are all left out."], "on_this_surface": {"moving_atoms": "H₈O₈", "modes_given": "25 of 48", "bands": [{"assignment": "O–H stretch of OH on two Zr", "at": "O113 O114 O115 O116", "modes": 4, "harmonic_per_cm": {"r²SCAN+rVV10": 3812, "rev-vdW-DF2": 3691, "PBEsol": 3703, "HSE06-D3(BJ)": 3878}, "with_anharmonicity_per_cm": 3626, "harmonic_with_D_per_cm": 2774, "normal_intensity_km_per_mol": {"r²SCAN+rVV10": 41, "rev-vdW-DF2": 41, "PBEsol": 40, "HSE06-D3(BJ)": 53}, "in_plane_intensity_km_per_mol": {"PBEsol": 270}, "bond_Å": {"r²SCAN+rVV10": 0.961, "rev-vdW-DF2": 0.971, "PBEsol": 0.972, "HSE06-D3(BJ)": 0.957}, "force_constant_eV_per_Å2": 49.5}, {"assignment": "O–H stretch of hydrogen-bonded OH on two Zr", "at": "O101 O102 O103 O104", "modes": 4, "harmonic_per_cm": {"r²SCAN+rVV10": 3537, "rev-vdW-DF2": 3367, "PBEsol": 3297, "HSE06-D3(BJ)": 3654}, "with_anharmonicity_per_cm": 3323, "harmonic_with_D_per_cm": 2574, "normal_intensity_km_per_mol": {"r²SCAN+rVV10": 18, "rev-vdW-DF2": 13, "PBEsol": 9.5, "HSE06-D3(BJ)": 27}, "in_plane_intensity_km_per_mol": {"PBEsol": 3600}, "bond_Å": {"r²SCAN+rVV10": 0.976, "rev-vdW-DF2": 0.989, "PBEsol": 0.994, "HSE06-D3(BJ)": 0.97}, "force_constant_eV_per_Å2": 42.7, "hydrogen_bond": "2.06 Å from H to O"}, {"assignment": "bend of OH on two Zr", "at": "O101 O102 O103 O104", "modes": 4, "harmonic_per_cm": {"r²SCAN+rVV10": 1036, "rev-vdW-DF2": 1028, "PBEsol": 1050, "HSE06-D3(BJ)": 1025}, "range_per_cm": [1036, 1040], "harmonic_with_D_per_cm": 750, "normal_intensity_km_per_mol": {"r²SCAN+rVV10": 7.9, "rev-vdW-DF2": 6.8, "PBEsol": 6.1, "HSE06-D3(BJ)": 10}, "in_plane_intensity_km_per_mol": {"PBEsol": 680}}, {"assignment": "bend of OH on two Zr", "at": "O113 O114 O115 O116", "modes": 4, "harmonic_per_cm": {"r²SCAN+rVV10": 697, "rev-vdW-DF2": 672, "PBEsol": 657, "HSE06-D3(BJ)": 700}, "range_per_cm": [693, 699], "harmonic_with_D_per_cm": 521, "normal_intensity_km_per_mol": {"r²SCAN+rVV10": 79, "rev-vdW-DF2": 79, "PBEsol": 130, "HSE06-D3(BJ)": 76}, "in_plane_intensity_km_per_mol": {"PBEsol": 110}}, {"assignment": "bend of OH on two Zr", "at": "O101 O102 O103 O104", "mixed_with": "antisymmetric Zr–O stretch of OH on two Zr (15%)", "coupling_percent": 6, "modes": 4, "harmonic_per_cm": {"r²SCAN+rVV10": 584, "rev-vdW-DF2": 579, "PBEsol": 601, "HSE06-D3(BJ)": 588}, "range_per_cm": [571, 597], "normal_intensity_km_per_mol": {"r²SCAN+rVV10": 120, "rev-vdW-DF2": 88, "PBEsol": 24, "HSE06-D3(BJ)": 140}, "in_plane_intensity_km_per_mol": {"PBEsol": 2000}}, {"assignment": "bend of OH on two Zr", "at": "O113 O114 O115 O116", "share_percent": 56, "mixed_with": "antisymmetric Zr–O stretch of OH on two Zr (23%); symmetric Zr–O stretch of OH on two Zr (19%)", "coupling_percent": 5, "modes": 5, "harmonic_per_cm": {"r²SCAN+rVV10": 504, "rev-vdW-DF2": 488, "PBEsol": 483, "HSE06-D3(BJ)": 511}, "range_per_cm": [467, 507], "normal_intensity_km_per_mol": {"r²SCAN+rVV10": 9.8, "rev-vdW-DF2": 1.3, "PBEsol": 0.5, "HSE06-D3(BJ)": 13}, "in_plane_intensity_km_per_mol": {"PBEsol": 270}}], "strongest_left_out_for_their_coupling": ["antisymmetric Zr–O stretch of OH on two Zr", "Zr–O stretch of OH on two Zr"], "agreement": "rev-vdW-DF2's wavenumbers lie a mean 2.7% below r²SCAN+rVV10's, and it agrees on the order of 3 of 3 pairs of bands 20 to 200 cm⁻¹ apart. PBEsol's wavenumbers lie a mean 2.5% below r²SCAN+rVV10's, and it agrees on the order of 3 of 3 pairs of bands 20 to 200 cm⁻¹ apart. HSE06-D3(BJ)'s wavenumbers lie a mean 1.1% above r²SCAN+rVV10's, and it agrees on the order of 3 of 3 pairs of bands 20 to 200 cm⁻¹ apart.", "positions_Å": "O101 5.64 9.66 15.18; O102 5.64 14.89 15.18; O103 0.51 14.89 15.18; O104 10.76 9.66 15.18; H109 6.26 10.23 15.68; H110 1.13 15.46 15.68; H111 6.26 15.46 15.68; H112 11.38 10.23 15.68; O113 13.21 9.13 15.84; O114 2.96 14.36 15.84; O115 8.08 9.13 15.84; O116 8.08 14.36 15.84; H117 3.49 13.71 16.30; H118 8.62 8.48 16.30; H119 13.75 8.48 16.30; H120 8.62 13.71 16.30"}, "run_times": ["r²SCAN+rVV10 relaxation in VASP, after a rough warm-up in PBEsol (120 atoms): 4,397 s on 32 vCPUs (AMD EPYC).", "r²SCAN+rVV10 force constants and dipole derivatives by finite differences in VASP, after a rough warm-up in PBEsol, 2 runs (120 atoms): 2,933 to 4,636 s each on 32 vCPUs (AMD EPYC).", "rev-vdW-DF2 relaxation in VASP, after a rough warm-up in PBEsol, 2 runs (120 atoms): 1,595 to 15,543 s each on 16 vCPUs (AMD EPYC).", "rev-vdW-DF2 force constants and dipole derivatives by finite differences in VASP, after a rough warm-up in PBEsol, 2 runs (120 atoms): 3,374 to 7,074 s each on 16 vCPUs (AMD EPYC).", "PBEsol relaxation in VASP, after a rough warm-up in PBEsol, 2 runs (120 atoms): 712 to 10,308 s each on 16 vCPUs (AMD EPYC).", "PBEsol force constants and dipole derivatives by finite differences in VASP, after a rough warm-up in PBEsol, 2 runs (120 atoms): 1,484 to 3,423 s each on 16 vCPUs (AMD EPYC, Intel Xeon).", "PBEsol Born charges by perturbation theory in VASP, after a rough warm-up in PBEsol (120 atoms): 3,177 s on 16 vCPUs (Intel Xeon).", "a run of VASP, with no result as it passed its time limit: 43,204 s on 32 vCPUs (AMD EPYC).", "HSE06-D3(BJ) relaxation in VASP, after a rough warm-up in PBEsol (120 atoms): 17,733 s on 60 vCPUs (Intel Xeon).", "HSE06-D3(BJ) force constants and dipole derivatives by finite differences in VASP, after a rough warm-up in PBEsol, 2 runs (120 atoms): 19,105 to 23,564 s each on 32 vCPUs (AMD EPYC)."]}